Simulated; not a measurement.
{"formula": "La5ScSe6", "space_group": "C2/m", "property": "electric field gradients and quadrupole couplings", "method": {"name": "r²SCAN+rVV10", "program": "dft", "known_error": "In our tests on 74 crystals, 83 quadrupole couplings of various elements lay typically 10% from the measured ones, and within 25% four times in five, though small ones can be far off."}, "notes": ["The gradients are for atoms at rest. Vzz is the tensor's principal value of largest size. A coupling is the size of eQVzz/h, for the isotope's tabulated quadrupole moment Q (Stone, IAEA, INDC(NDS)-0833, 2021). A site's number counts its element's sites in the structure's order."], "caution": "Some of these results are doubtful; see the notes after them.", "values": {"sites": {"La1": {"Vzz_1e21_V_per_m2": 6.65, "asymmetry": 0.38, "isotope": "139La", "quadrupole_coupling_size_MHz": 33.1, "highest_NQR_line_MHz": 6.99}, "La2": {"Vzz_1e21_V_per_m2": -3.48, "asymmetry": 0.12, "isotope": "139La", "quadrupole_coupling_size_MHz": 17.4, "highest_NQR_line_MHz": 3.71}, "La3": {"Vzz_1e21_V_per_m2": 1.28, "asymmetry": 0.21, "isotope": "139La", "quadrupole_coupling_size_MHz": 6.37, "highest_NQR_line_MHz": 1.36}, "Sc": {"Vzz_1e21_V_per_m2": 0.57, "asymmetry": 0.11, "Vzz_axis": "towards a neighbouring Se", "isotope": "45Sc", "quadrupole_coupling_size_MHz": 3.03, "highest_NQR_line_MHz": 0.648}, "Se1": {"Vzz_1e21_V_per_m2": 4.49, "asymmetry": 0.19}, "Se2": {"Vzz_1e21_V_per_m2": 4.2, "asymmetry": 0.13}}}, "structure": {"cell": {"a": 7.326, "b": 12.689, "c": 7.332, "beta": 109.63}, "sites": [["La", "2a", 0, 0, 0], ["La", "4g", 0, 0.3257, 0], ["La", "4h", 0, 0.1658, 0.5], ["Sc", "2d", 0, 0.5, 0.5], ["Se", "4i", 0.2679, 0, 0.7432], ["Se", "8j", 0.2344, 0.3432, 0.7347]], "relaxed_in": "r²SCAN+rVV10", "starting_structure": "a calculated one from the Alexandria database"}, "ground_state": {"method": "r²SCAN+rVV10", "program": "dft", "energy_above_hull_meV_per_atom": 40, "magnetic_order": "none"}, "notes_on_the_results": {"notes": ["At Sc, a coarser mesh of k-points changes the gradient by 5%.", "At La1, La2, La3, Se1 and Se2, a coarser mesh of k-points may change the gradient by up to a quarter, or by 0.04 × 10²¹ V/m² where it is small."]}, "run_times": {"this_property": ["r²SCAN+rVV10 single point with electric field gradients, 2 runs (12 atoms): 24 s (288 k-points) and 31 s (576 k-points) on 16 vCPUs."]}}